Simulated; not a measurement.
{"formula": "AgCu4F7", "space_group": "Imm2", "property": "lattice thermal conductivity", "of": {"temperature_K": 600}, "method": {"name": "the phonons' Boltzmann equation with three-phonon, four-phonon and isotope scattering but none by spins, and wave-like tunnelling between branches, on forces from r²SCAN", "program": "The DFT code, phono3py 4.13 and FourPhonon 1.3, with our own scripts for the force constants", "known_error": "In our tests near 300 K, some in PBEsol, crystals that were too anharmonic for this method or had imaginary modes came out at 0.3 to 4 times the measured value."}, "notes": ["The crystal is taken as perfectly ordered, and any mixing of its elements on one kind of site, as in a solid solution, would usually lower the conductivity, and greatly if their masses differ widely.", "An element's sites are numbered in the order in which the structure lists them.", "Wavevectors q are in the reciprocal axes of the conventional cell. After ≡ comes the shortest equivalent one.", "The remaining notes are on the crystal's structure and ground state.", "r²SCAN can choose the wrong magnetic order, or give one to a crystal that really has none."], "caution": "Some of these results are doubtful; see the notes after them.", "structure": {"cell": {"a": 3.83, "b": 16.281, "c": 4.805}, "sites": [["Ag", "2a", 0, 0, 0], ["Cu", "4d", 0, 0.2419, 0.4811], ["Cu", "4d", 0, 0.4244, 0.1596], ["F", "2b", 0, 0.5, 0.8542], ["F", "4d", 0, 0.1274, 0.4996], ["F", "4d", 0, 0.2575, -0.0161], ["F", "4d", 0, 0.3579, 0.4765]], "relaxed_in": "r²SCAN", "starting_structure": "a calculated one from the Alexandria database"}, "values": {"conductivity_W_per_m_K": null}, "ground_state": {"method": "r²SCAN", "program": "dft", "energy_above_hull_meV_per_atom": 120, "magnetic_order": "antiferromagnetic"}, "notes_on_the_results": {"notes": ["The conductivity isn't settled, since in displacements as large as thermal motion's at 600 K the cubic forces are 35.7% of the harmonic ones, and we trust force constants of the lattice at rest only up to 30%. The fitted force constants give no imaginary phonon.", "Its phonons' widths are on average 28.3% of their frequencies, counting none as over 100%, where we trust this perturbation theory only up to 8%. Without four-phonon scattering, whose calculated rates are unsure once they are so high, the mean width would be 15.9%. The solution itself came to 0.76 W/(m K), as a mean over directions. That and the figures below may be far off, and count as no values. In our tests, crystals that were too anharmonic mostly came out at 0.4 to 0.9 times their measured conductivities, but CuI at 4 times. The force constants were fitted to the forces in 56 randomly displaced supercells, with Born charges found by perturbation theory with PBEsol+U, on the crystal as relaxed in that, with a U of 7 eV on Cu.", "By direction, the solution came to 0.96 W/(m K) along a, 0.90 along b and 0.43 along c.", "The forces are those of the antiferromagnetic state that was calculated, at 0 K. Its spins then have less symmetry than the crystal, so the fit averages the force constants over their domains, and misses the harmonic forces by 2.4%. Heat that the spins carry is left out, and so is their scattering of phonons. That scattering would lower the lattice's part, above all where the spins are disordered. In our test at 300 K, MnF₂, MnO and MnTe, and NiO and Fe₂O₃ with a U, came out at 0.7 to 1.4 times their measured conductivities, but Cr₂O₃ at 3.4 times.", "The heat capacity is 3.21 MJ/(m³ K). In displacements as large as classical thermal motion's, the cubic forces are 36% of the harmonic ones. The strongest bonds set that figure, which says little of a loosely held atom. Over all the modes, most of which carry little heat, the phonons' widths are on average 28.3% of their frequencies, and would be 15.9% without four-phonon scattering. Four-phonon collisions make 33% of the scattering of those that carry the heat.", "Half of the heat is carried by phonons below 72 cm⁻¹, and nine tenths below 321, in a spectrum that reaches 574. Half is carried by free paths of over 0.41 nm, in modes that hold 3.9% of the heat capacity. Half is carried by phonons that are faster than 1.6 km/s, and half by those that live longer than 0.26 ps. These medians follow whichever modes still carry the heat, so more scattering can raise them. Those figures are of the mean over directions. In the worst one, half of the heat is carried by modes that hold 0.60% of the heat capacity, and the carriers' velocities have a median component that way of 1.1 km/s, and their lifetimes a median of 0.58 ps. In the best, those are 3.7%, 1.6 km/s and 0.16 ps.", "By frequency, in steps of 50 cm⁻¹ from zero, the shares of the heat are 39, 19, 9, 5, 5, 11, 3, 1, 1 and 3%, with 4% above 500. By branch, counted from the lowest at each wavevector, the first 6 carry 9, 17, 13, 5, 5 and 4%, and the other 30 together 47%.", "These are the 8 modes with the largest shares of the heat on this mesh of 702 wavevectors, each with its number of equivalent wavevectors, its frequency, speed and lifetime, and their joint share: branch 3 at q = (0, 1/3, 0), ×2, 28 cm⁻¹, 3.8 km/s, 2.6 ps, 2.7%; branch 2 at q = (0, 0, 1/9), ×2, 12 cm⁻¹, 1.5 km/s, 11 ps, 2.2%; branch 1 at q = (0, 1/3, 0), ×2, 10 cm⁻¹, 1.4 km/s, 12 ps, 1.8%; branch 3 at q = (0, 0, 1/9), ×2, 25 cm⁻¹, 2.9 km/s, 2.4 ps, 1.7%; branch 2 at q = (0, 1/3, 1/9), ×4, 22 cm⁻¹, 1.9 km/s, 3.3 ps, 1.7%; branch 3 at q = (1/13, 0, 0), ×2, 33 cm⁻¹, 4.0 km/s, 1.4 ps, 1.6%; branch 2 at q = (0, 1/3, 0), ×2, 14 cm⁻¹, 1.9 km/s, 5.5 ps, 1.5%; branch 1 at q = (1/13, 0, 1/9), ×4, 17 cm⁻¹, 1.7 km/s, 3.6 ps, 1.4%. The modes nearest Γ also stand for the longer waves that the mesh misses, so their shares, and those of the lowest frequencies, depend on the mesh. The four-phonon rates are sampled at random, so the lifetime and share of a mode that is scattered mostly that way can be far off.", "It would be 16% higher without four-phonon scattering, the same with one isotope of each element, and the same by relaxation times, which treat every collision as resisting the flow. Tunnelling between modes gives 74% of it, or 0.57 W/(m K), which is left out of the shares of the heat above. Our own correction for the longest sound waves, which phono3py's mesh samples poorly, gives 2% of the conductivity. In grains of 100 nm, whose walls scatter every phonon, it is 0.76 W/(m K), or 100% as much. That includes 0.57 W/(m K) of tunnelling, which was calculated again with the walls' scattering added to the modes' widths. Of the heat in those grains, tunnelling aside, half is carried below 75 cm⁻¹ and nine tenths below 325, and the lowest three branches carry 38%. With tunnelling, the conductivity within such a grain is 0.96 W/(m K) along a, 0.89 along b and 0.43 along c. Tunnelling isn't calculated again for the mean values without four-phonon scattering and with one isotope of each element, but is held at 0.57 W/(m K).", "By the fitted force constants, the lowest optical mode at Γ is 45 cm⁻¹, with 60% of its kinetic energy on Ag, 23% on F (14% on F2) and 17% on Cu (11% on Cu2); and the lowest mode of the waves that double the cell, at the zone-boundary point q = (0, 0, 1) ≡ (0, 1, 0), is 19 cm⁻¹, with 49% of its kinetic energy on Cu (44% on Cu1), 36% on F (16% on F2 and 12% on F3) and 15% on Ag. Under 40 cm⁻¹ the fit can be off by tens of cm⁻¹, and can hide a weak instability. A mode can be low because its atoms are heavy, so these shares needn't show which atom is held most loosely.", "At 600 K its phonons are strongly damped. Heat then also shifts their frequencies, which is left out, and can change the value by a third or more.", "A separate calculation of its harmonic spectrum, by frozen waves, found no imaginary mode at its own wavevectors.", "The remaining notes are on the crystal's structure and ground state.", "Against the structure on which the magnetic orders were first compared, the lowest one's relaxation strains the crystal by up to 1.5% and shifts atoms by up to 0.07 Å.", "Without a U, the gap in r²SCAN of a compound with moments on an open d shell can be several times too narrow."]}, "run_times": {"this_property": ["Drawing of randomly displaced supercells: 3 s on 4 vCPUs (AMD EPYC).", "r²SCAN single point, 62 runs (spin-polarised): from 77 s (72 atoms, 18 k-points) to 19 min (120 atoms, 48 k-points) on 16 vCPUs, summing to 4.1 h.", "PBEsol+U single point, 4 runs (24 atoms, spin-polarised): from 14 s (20 k-points, light settings) to 40 s (36 k-points) on 4 vCPUs (AMD EPYC), summing to 99 s.", "PBEsol+U single point, 2 runs (24 atoms, spin-polarised): 33 s (135 k-points) and 45 s (160 k-points) on 16 vCPUs (AMD EPYC).", "PBEsol+U search for the lowest filling of the orbitals, 2 runs (24 atoms, 12 k-points, spin-polarised, light settings): 24 to 48 s each on 4 vCPUs (AMD EPYC).", "PBEsol+U relaxation (24 atoms, 60 k-points, spin-polarised, 8 steps): 44 s on 16 vCPUs (AMD EPYC).", "PBEsol+U single point with band energies, 2 runs (24 atoms, 135 k-points, spin-polarised): 40 s (bands at 28 k-points) and 75 s (bands at 167 k-points) on 16 vCPUs (AMD EPYC).", "PBEsol+U DFPT permittivity and Born charges with their ground state (24 atoms, 90 k-points, further k-points of its own for the field's response, spin-polarised): 5.7 min on 16 vCPUs (Intel Xeon).", "phono3py and FourPhonon, phonon Boltzmann transport with three-phonon scattering and randomly sampled four-phonon processes, after a fit of force constants to given forces (12 atoms, 702 three-phonon q-points): 4.4 min on 16 vCPUs (AMD EPYC).", "Together these used 69 vCPU-hours."]}}